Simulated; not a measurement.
{"formula": "NaAuO2", "space_group": "Cmcm", "property": "surface energy and band edges", "of": {"face": "(0 1 0)", "termination": "Na, with 2 O at 1.07 Å beneath it as cut"}, "method": {"name": "r²SCAN on a slab, with HSE06 for the band edges that are marked so", "program": "dft", "known_error": "In our tests on ten faces, ionisation energies were on average 0.4 eV off in HSE06 and 0.8 in r²SCAN, and up to 1.1 and 1.7 too low (MgO), and seven faces' affinities 0.3 and 0.4 eV off on average, and up to 0.9 and 1.2; the surface energy is untested."}, "notes": ["The cut breaks 19.2 Na–O (2.37 Å) bonds per nm², for the two new faces together.", "The slab is bare and stoichiometric. A learned potential (PET-OMat) chose its cut and starting positions, from which r²SCAN relaxed it, with its middle held. A reconstruction may have been missed.", "The values leave out spin–orbit coupling.", "The remaining notes are on the crystal's structure and ground state.", "A real form can lie above another if it is made at high pressure or temperature. DFT can also misrank two forms, as r²SCAN puts rutile above anatase, and hcp Co above bcc.", "In our tests on compounds of Rh, Ir, Pd, Pt or Au with oxygen or a halogen, the gap in r²SCAN was typically 30 to 50% narrower than HSE06's, which may itself be too wide."], "structure": {"cell": {"a": 3.549, "b": 11.238, "c": 5.885}, "sites": [["Na", "4c", 0, 0.2163, 0.25], ["Au", "4c", 0, 0.4967, 0.25], ["O", "8f", 0, 0.3786, 0.5069]], "relaxed_in": "r²SCAN", "starting_structure": "a calculated one from the Materials Project", "slab": {"atoms": 32, "thickness_A": 22.5, "surface_cell": {"a": 3.55, "b": 5.89, "gamma": 90.0}}}, "values": {"surface_energy_J_per_m2": 0.53, "ionisation_energy_eV": 3.34, "electron_affinity_eV": 1.86, "ionisation_energy_hse06_eV": 4.29, "electron_affinity_hse06_eV": 1.48, "gap_at_face_eV": 1.48, "tensile_surface_stress_averaged_over_directions_N_per_m": -0.3, "outer_atoms_move_out_from_slab_middle_A": {"Na": -0.29}}, "ground_state": {"method": "r²SCAN", "program": "dft", "energy_above_hull_meV_per_atom": 51, "magnetic_order": "none"}, "notes_on_the_results": {"notes": ["The remaining notes are on the crystal's structure and ground state.", "The crystal lies 51 meV per atom above another structure of this formula, one built by analogy with a form of NaAuSe₂, in space group P2_1/c."]}, "run_times": {"this_property": ["The learned potential PET-OMat, first guess at the structure, which DFT may not use (8 atoms): 14 s on 4 vCPUs (Intel Xeon).", "The learned potential PET-OMat, screening and relaxations of candidate slabs, 3 runs (at most 128 atoms): from 46 s (1 face) to 7.0 min (13 faces) on 16 vCPUs (AMD EPYC), summing to 8.7 min.", "r²SCAN relaxation in a fixed cell, 6 runs (cell with vacuum): from 7 s (24 atoms, 15 k-points, 4 steps) to 42 s (72 atoms, 6 k-points, 4 steps) on 16 vCPUs (Intel Xeon), summing to 2.2 min.", "r²SCAN single point, 10 runs: from 7 s (8 atoms, 128 k-points) to 1.7 min (48 atoms, 8 k-points, cell with vacuum) on 4 vCPUs (Intel Xeon), summing to 8.5 min.", "r²SCAN single point, 2 runs (cell with vacuum): 30 s (72 atoms, 8 k-points) and 36 s (48 atoms, 16 k-points) on 16 vCPUs (Intel Xeon).", "r²SCAN single point with band energies, 3 runs (cell with vacuum): from 32 s (32 atoms, 24 k-points, bands at 37 k-points) to 83 s (72 atoms, 8 k-points, bands at 18 k-points) on 16 vCPUs (Intel Xeon), summing to 2.9 min.", "r²SCAN single point with band energies, 2 runs (8 atoms, bands at 1 k-point): 11 s (72 k-points) and 14 s (144 k-points) on 4 vCPUs (Intel Xeon).", "HSE06 single point with band energies (8 atoms, 144 k-points, bands at 2 k-points): 14 s on 16 vCPUs (Intel Xeon).", "HSE06 single point, 3 runs (cell with vacuum): from 34 s (24 atoms, 12 k-points) to 2.4 min (48 atoms, 6 k-points) on 16 vCPUs (Intel Xeon), summing to 3.9 min.", "Together these used 5.7 vCPU-hours.", "These runs were for 3 cuts of its faces together."]}}